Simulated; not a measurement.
{"formula": "Tl3Mn2PaSe6", "space_group": "C2/m", "property": "refractive index and optical absorption", "method": {"name": "r²SCAN+rVV10 by independent particles, moved to HSE06's gap, without excitons, local fields, phonons or spin–orbit coupling", "program": "dft", "known_error": "We have no test on magnets, and in our tests on 54 other crystals with direct gaps over 1.2 eV, it missed the refractive index measured below the gap by 3% on average."}, "notes": ["Spin–orbit coupling, which is left out, narrows the band gap by an estimated 0.13 eV, and may move the onsets by as much.", "The onsets share the error of HSE06's gap. In our tests on 44 magnetic insulators of 3d metals, HSE06 missed the measured gap, mostly an edge of absorption, by 0.7 eV on average, and was usually too wide.", "The remaining notes are on the crystal's structure and ground state.", "Few compounds of Pa have been made, so a missing competing phase is likelier than usual.", "Without a U, the gap in r²SCAN+rVV10 of a compound with moments on an open d shell can be several times too narrow.", "With spin–orbit coupling a gap in r²SCAN+rVV10 is usually too narrow, so it needn't be nearer the real one than the gap without.", "r²SCAN+rVV10 can choose the wrong magnetic order, or give one to a crystal that really has none."], "caution": "The crystal's structure or ground state is in some doubt; see the notes after the results.", "values": {"refractive_index_at_long_wavelengths": 3.06, "electronic_permittivity": 9.38, "refractive_index_at_589_nm": 3.85, "refractive_index_at_589_nm_by_polarisation": {"nearly perpendicular to the ab plane": 3.84, "along b": 3.87, "at 8° from a": 3.87}, "birefringence_at_long_wavelengths": 0.148, "birefringence_at_589_nm": 0.034, "abbe_number": null, "onset_of_direct_absorption_at_1_per_μm_eV": 1.92, "onset_above_band_gap_eV": 0.23, "onset_of_direct_absorption_at_10_per_μm_eV": 2.15, "direct_absorption_at_589_nm_per_μm": 9.7, "efficiency_of_an_ideal_solar_cell_0.5_μm_thick_by_direct_absorption_percent": 21.2}, "structure": {"cell": {"a": 6.828, "b": 11.83, "c": 8.087, "beta": 106.36}, "sites": [["Tl", "2a", 0, 0, 0], ["Tl", "4g", 0, 0.335, 0], ["Mn", "4h", 0, 0.1668, 0.5], ["Pa", "2d", 0, 0.5, 0.5], ["Se", "4i", 0.2272, 0, 0.6977], ["Se", "8j", 0.2352, 0.3309, 0.6981]], "relaxed_in": "r²SCAN+rVV10", "starting_structure": "a calculated one from the Alexandria database"}, "ground_state": {"method": "r²SCAN+rVV10", "program": "dft", "energy_above_hull_meV_per_atom": 0, "magnetic_order": "antiferromagnetic"}, "notes_on_the_results": {"notes": ["Every transition is moved up by 0.64 eV, which makes the least direct gap 1.86 eV, as in HSE06. The band gap in HSE06 is 1.69 eV, and without phonons nothing is absorbed between the two.", "The transition across r²SCAN+rVV10's least direct gap is weak: its Kane energy 2|p|²/m is 0.07 eV, as a mean over polarisations. The first transition at that point whose mean Kane energy is 1 eV or more lies 1.71 eV higher.", "The polarisations' onsets lie close together: their spread, from where one reaches 1 per μm to where all do, is 0.07 eV.", "Up to 9 eV, the mean ε₂, smoothed by 0.1 eV, has peaks of 7.5 at 2.4 eV and 13 at 4.8 eV.", "Light of 589 nm lies above the direct gap, so the index there is the real part of a complex one, which we haven't tested and which can change fast with the wavelength. The mean index doesn't rise from 656 nm to 486, where it is 3.69 and 3.24, so it has no Abbe number.", "Sunlight (AM1.5G) offers 22.6 mA/cm² above the band gap of 1.69 eV, of which a film 500 nm thick on a mirror, with no reflection at its front, absorbs 16.6 by direct transitions. With only the radiative loss of a perfect absorber with that gap, a film's efficiency would be 21.2%.", "In a magnet one shift for all transitions is crude, and those within an ion's own shell, which colour many such crystals, are missing. If p, d or f levels of Tl and Pa form a band edge, spin–orbit coupling mixes them, which can brighten a weak or forbidden transition, though not one that parity forbids. r²SCAN+rVV10 misplaces the f levels of Pa, so the transitions from or to them are unreliable.", "The remaining notes are on the crystal's structure and ground state.", "The ground state's band edges weren't searched for again with spin–orbit coupling, so its gap with that may be too wide."]}, "run_times": {"this_property": ["HSE06 single point with band energies (24 atoms, 12 k-points, bands at 9 k-points, spin-polarised): 13 min on 32 vCPUs (Intel Xeon).", "PBEsol+U single point (24 atoms, 9 k-points, spin-polarised): 47 s on 4 vCPUs (Intel Xeon).", "HSE06 single point (24 atoms, 12 k-points, spin-polarised): 6.6 min on 16 vCPUs (AMD EPYC).", "r²SCAN+rVV10 single point with independent-particle optics, 2 runs (24 atoms, 96 k-points, spin-polarised): 54 s (1 k-point for the optics, 81 empty bands) and 78 min (157 empty bands, k·p interpolation between the k-points) on 16 vCPUs.", "Together these used 30 vCPU-hours."]}}